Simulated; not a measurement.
{"title": "GeCl₂(g) + Cl* → GeCl₃*, at a surface Ge atom next to Si on Cl-covered Si(001)-2×1", "sort": "insertion in a surface bond", "process": "epitaxy on Si from the vapour, or its doping, pretreatment or contamination", "equation": "GeCl₂(g) + Cl* → GeCl₃*", "surface": "Cl-covered Si(001)-2×1: rows of dimers, eight to a cell. Each dangling bond bears Cl. The site is the two atoms of one dimer (Ge and Si), which each bear Cl. The step takes place at the first of those two atoms. In the equation, * marks a group on the surface.", "molecules": ["dichlorogermylene"], "series": [{"series": "insertion in a surface bond, as the reaction changes (crystal: Si; face: (001)-2×1; cover of the other sites: Cl; at a surface Ge atom next to Si)", "what_changes": "the reaction", "here": "GeCl₂(g) + Cl* → GeCl₃*"}, {"series": "insertion in a surface bond, as the site's atoms change (reaction: GeCl₂(g) + Cl* → GeCl₃*; crystal: Si; face: (001)-2×1; cover of the other sites: Cl)", "what_changes": "the site's atoms", "here": "at a surface Ge atom next to Si"}], "method": {"slab": "The slab has 7 atomic layers, and was built at the bulk's r²SCAN+rVV10 lattice constants. Its lowest two layers are held, as is the underside's ending of H. The top's reconstruction and cover were chosen, and weren't tested against others. For this record DFT relaxed all but the 64 held atoms of the slab's 160 (GeSi₁₁₁H₃₂Cl₁₆), in a periodic cell of 15.37 by 15.37 Å at 90° (2.36 nm²) that is 27.5 Å high. Any DFT that went into making the slab beforehand, as for its lattice constants, was done in our DFT code, another plane-wave PAW code.", "dft": "Plane-wave PAW DFT in VASP 6.6.1, with a cutoff of 500 eV, the single k-point (0.25, 0.25), Gaussian smearing of 0.02 eV and a dipole correction. Each gas is one molecule in a box, at the same cutoff. The PAW datasets are VASP's Cl_h, Ge_d, H_GW and Si, whose projectors are applied in real space on slabs. Structures were converged on r²SCAN+rVV10's own forces, to 0.03 eV/Å unless a doubt says otherwise, by our optimiser, in which a learned potential only chooses the next point. Each energy is then a single point from a fresh start, with its total moment held at a whole number. Where a closed shell on a slab had orbitals that polarise easily, or a narrow gap, a start with opposed moments was tried too, and a triplet if that won, if the gap was narrow or, in r²SCAN+rVV10, if one atom had filled and empty levels close together. A molecule with a small gap was tried at other total moments. Other methods began from r²SCAN+rVV10's moments, and on a slab kept an open shell's total. The lowest state is given, and that search can miss a lower one. The values in HSE06-D3(BJ), rev-vdW-DF2 and RPBE are such single points on r²SCAN+rVV10's structures, and not those methods' own minima or saddles. RPBE has no dispersion term, so can put a state that dispersion binds, as it does a large adsorbed molecule, far too high. Short launches in RPBE start each run, seed its spins, and print the charges of r²SCAN+rVV10's orbitals, which they then hold still. Their energies and forces, of which VASP can warn, aren't used.", "search": "Paths were searched with the potential PET-MAD (PET-MAD-S 1.6, learned from r²SCAN without spin), with D3(BJ) added. From 1 choice of reacting atoms it relaxed 95 poses with the bonds half made, tried to climb from 1 of them to saddles, and drove the bonds from 10 other starts, and found 10 paths, repeats included. One of the lowest paths was then tried in DFT. Each saddle has a negative curvature in DFT, and was followed down on both sides. A lower path, or another reaction altogether, may exist. Any barrier between the gas and the path's start wasn't searched for in DFT.", "clusters": "A value “on a cluster” is the slab's in HSE06-D3(BJ), plus the named method's less HSE06-D3(BJ)'s on H9Cl3Ge2Si3, which is cut from each structure around the reacting atoms, with H on its 9 cut bonds. A gas is its own cluster. Those runs are PySCF's, all-electron and scalar-relativistic (X2C), with density fitting and no counterpoise correction. The functionals are in x2c-TZVPPall with added diffuse functions, and the VV10 and rVV10 terms are evaluated on densities that were converged without them. CCSD(T) is on restricted Hartree–Fock orbitals in x2c-TZVPPall, with a frozen core, and without the empty natural orbitals that MP2 and HSE06 hardly fill. MP2 adds those orbitals and the step to x2c-QZVPPall with diffuse functions, without extrapolating. Whatever the cluster leaves out, such as most of a molecule's binding by dispersion, stays the hybrid's. As a test of the cut, the change from r²SCAN+rVV10 to HSE06-D3(BJ) in the barrier differs by 0.01 eV between cluster and slab, or 2% of that value. In six other cases, ωB97M-V's values on a cluster lay a mean 0.07 eV (6%) from its values on the whole slab in our DFT code, mostly binding more, and 0.19 eV (25%) for one adsorption.", "zero_point_terms": "They are harmonic, from the vibrations of 8 atoms at and around the reacting bonds, with all the others held. Each is for r²SCAN+rVV10's own states, and needn't suit a method whose value is between others. DFT's are from central differences of 0.03 Å, which soften the turning of an X–H, so that a free H₂'s or HF's reads up to about 200i cm⁻¹. "}, "known_errors": ["This sort of step hasn't been checked against measurements. Where 17 of our saddles' energies from the gas were set against experiments, mostly for small molecules on silicon and metals, r²SCAN+rVV10 was off by 0.38 eV on average (70% of their mean size), and too low in 16. On the same structures the error was 0.30 eV (55%) in rev-vdW-DF2, 0.28 eV (51%) in RPBE. These checks, and any counts of repeated searches, are from calculations in our DFT code, another code. On our DFT code's structures for 81 cases, VASP's barriers and energies differed from that code's by a mean 0.016 eV in r²SCAN+rVV10 (1.4% of their mean size), by 0.009 eV or less in HSE06-D3(BJ) and RPBE (under 1%), and by 0.031 eV in rev-vdW-DF2 (3%). In the 38 quickest of 64 cases that were repeated whole, r²SCAN+rVV10's values differed by a median 0.013 eV (1%). But three of those searches ended with another path or site, and had values up to fourfold, or 1.5 eV, apart.", "In 94 random steps of this kind, a second search with two to four times the tries found a path more than 0.1 eV lower, or one with no barrier, in 6, where barriers averaged 1.0 eV. Six slower ones hadn't ended, and neither search can find a mechanism that wasn't among its routes.", "In our DFT code, a finer k-mesh moved barriers and reaction energies by under 0.01 eV on average (under 1%), and by 0.17 eV at most.", "Energies are electronic ones, extrapolated to no smearing, with no zero-point, thermal or entropy terms and no spin–orbit coupling. They hold for this slab and coverage, and the slab's size wasn't varied for this case."], "reacting_bonds": {"site_and_mechanism": "the Ge atom enters the Ge–Cl bond", "bonds_to_form": ["Ge161–Ge11", "Ge161–Cl159"], "bonds_to_break": ["Ge11–Cl159"]}, "outcome": "One saddle was found on the path.", "values": [{"quantity": "barrier", "definition": "The energy of the saddle less that of the path's start.", "eV": {"r²SCAN+rVV10": 0.61, "CCSD(T) on a cluster": 0.82, "HSE06-D3(BJ)": 0.69, "rev-vdW-DF2": 0.64, "RPBE": 1.11, "ωB97M-V on a cluster": 0.86}, "agreement": "The slab's 3 methods with dispersion span 0.08 eV, or 13% of r²SCAN+rVV10's value.", "zero_point_term_to_add_eV": {"r²SCAN+rVV10": 0.0}}, {"quantity": "saddle's energy from the gas", "definition": "The energy of the saddle less that of the reactants apart. It's negative where the saddle lies below the gas's level.", "eV": {"r²SCAN+rVV10": 0.22, "CCSD(T) on a cluster": 0.43, "HSE06-D3(BJ)": 0.22, "rev-vdW-DF2": 0.28, "RPBE": 1.26, "ωB97M-V on a cluster": 0.44}, "agreement": "The slab's 3 methods with dispersion agree on the sign, and span 0.06 eV, or 27% of r²SCAN+rVV10's value. RPBE, without dispersion, has the same sign as r²SCAN+rVV10.", "zero_point_term_to_add_eV": {"r²SCAN+rVV10": 0.01}}, {"quantity": "reverse barrier", "definition": "The energy of the saddle less that of the path's end.", "eV": {"r²SCAN+rVV10": 0.98, "CCSD(T) on a cluster": 1.19, "HSE06-D3(BJ)": 1.06, "rev-vdW-DF2": 0.75, "RPBE": 0.61, "ωB97M-V on a cluster": 1.08}, "agreement": "The slab's 3 methods with dispersion span 0.31 eV, or 32% of r²SCAN+rVV10's value.", "zero_point_term_to_add_eV": {"r²SCAN+rVV10": -0.03}}, {"quantity": "largest rise", "definition": "Each method's own largest rise from one state to a later one, between the reactants and the products, among the states that it calculated. In r²SCAN+rVV10 it's from the path's start to the saddle.", "eV": {"r²SCAN+rVV10": 0.61, "CCSD(T) on a cluster": 0.82, "HSE06-D3(BJ)": 0.69, "rev-vdW-DF2": 0.64, "RPBE": 1.26, "ωB97M-V on a cluster": 0.86}, "agreement": "The slab's 3 methods with dispersion span 0.08 eV, or 13% of r²SCAN+rVV10's value.", "zero_point_term_to_add_eV": {"r²SCAN+rVV10": 0.0}}, {"quantity": "adsorption energy", "definition": "The energy of the path's start less that of the reactants apart. It's negative where the gas binds, before it reacts. Only places near the reacting sites were searched.", "eV": {"r²SCAN+rVV10": -0.4, "CCSD(T) on a cluster": -0.4, "HSE06-D3(BJ)": -0.47, "rev-vdW-DF2": -0.36, "RPBE": 0.15, "ωB97M-V on a cluster": -0.42}, "agreement": "The slab's 3 methods with dispersion agree on the sign, and span 0.11 eV, or 27% of r²SCAN+rVV10's value. RPBE, without dispersion, has the opposite sign to r²SCAN+rVV10.", "zero_point_term_to_add_eV": {"r²SCAN+rVV10": 0.01}}, {"quantity": "reaction energy", "definition": "The energy of the path's end less that of the reactants apart. It's negative where the step releases energy. The product is the minimum in which this path ends, and may not be the lowest.", "eV": {"r²SCAN+rVV10": -0.76, "CCSD(T) on a cluster": -0.77, "HSE06-D3(BJ)": -0.84, "rev-vdW-DF2": -0.47, "RPBE": 0.65, "ωB97M-V on a cluster": -0.65}, "agreement": "The slab's 3 methods with dispersion agree on the sign, and span 0.37 eV, or 49% of r²SCAN+rVV10's value. RPBE, without dispersion, has the opposite sign to r²SCAN+rVV10.", "zero_point_term_to_add_eV": {"r²SCAN+rVV10": 0.04}}], "rate_constants": {"about": "log₁₀ of rates in s⁻¹ over one saddle at one site, by harmonic transition-state theory. Each takes its method's energies, and r²SCAN+rVV10's quantum vibrations of the atoms that the zero-point terms cover, with those under 50 cm⁻¹ raised to that. The spread is that of the methods with dispersion. It isn't the whole error, since tunnelling, other paths, anharmonic motion and the other atoms' entropy are left out. None is given where a barrier is too low for the theory, or from a molecule that the method binds by under 3kT. They haven't been checked against measurements, and aren't rates of growth or etching.", "tables": [{"of": "From the gas over the saddle. It's for a free site and an ideal gas at 1 Torr, and holds while adsorbed molecules mostly desorb again. None is given where they would mostly fill the site.", "rates": [{"celsius": 400, "log10_per_second": {"r²SCAN+rVV10": -1.3, "CCSD(T) on a cluster": -2.8, "HSE06-D3(BJ)": -1.3, "rev-vdW-DF2": -1.8, "RPBE": -9.1, "ωB97M-V on a cluster": -2.9}, "spread_in_decades": 1.6}, {"celsius": 600, "log10_per_second": {"r²SCAN+rVV10": -0.7, "CCSD(T) on a cluster": -1.9, "HSE06-D3(BJ)": -0.7, "rev-vdW-DF2": -1.1, "RPBE": -6.7, "ωB97M-V on a cluster": -2.0}, "spread_in_decades": 1.3}, {"celsius": 800, "log10_per_second": {"r²SCAN+rVV10": -0.3, "CCSD(T) on a cluster": -1.3, "HSE06-D3(BJ)": -0.3, "rev-vdW-DF2": -0.6, "RPBE": -5.2, "ωB97M-V on a cluster": -1.3}, "spread_in_decades": 1.0}, {"celsius": 1000, "log10_per_second": {"r²SCAN+rVV10": 0.0, "CCSD(T) on a cluster": -0.8, "HSE06-D3(BJ)": 0.0, "rev-vdW-DF2": -0.2, "RPBE": -4.1, "ωB97M-V on a cluster": -0.8}, "spread_in_decades": 0.8}]}, {"of": "From the path's start over the saddle. The molecule can desorb instead, so this doesn't rank gases by how readily they react.", "rates": [{"celsius": 400, "log10_per_second": {"r²SCAN+rVV10": 7.0, "CCSD(T) on a cluster": 5.5, "HSE06-D3(BJ)": 6.5, "rev-vdW-DF2": 6.9, "RPBE": null, "ωB97M-V on a cluster": 5.2}, "spread_in_decades": 1.8}, {"celsius": 600, "log10_per_second": {"r²SCAN+rVV10": 8.1, "CCSD(T) on a cluster": 6.9, "HSE06-D3(BJ)": 7.6, "rev-vdW-DF2": 7.9, "RPBE": null, "ωB97M-V on a cluster": 6.7}, "spread_in_decades": 1.4}, {"celsius": 800, "log10_per_second": {"r²SCAN+rVV10": 8.7, "CCSD(T) on a cluster": 7.8, "HSE06-D3(BJ)": 8.4, "rev-vdW-DF2": 8.6, "RPBE": null, "ωB97M-V on a cluster": 7.6}, "spread_in_decades": 1.1}, {"celsius": 1000, "log10_per_second": {"r²SCAN+rVV10": 9.2, "CCSD(T) on a cluster": 8.4, "HSE06-D3(BJ)": 8.9, "rev-vdW-DF2": 9.1, "RPBE": null, "ωB97M-V on a cluster": 8.2}, "spread_in_decades": 1.0}]}, {"of": "Backwards from the path's end over the saddle.", "rates": [{"celsius": 400, "log10_per_second": {"r²SCAN+rVV10": 5.9, "CCSD(T) on a cluster": 4.3, "HSE06-D3(BJ)": 5.3, "rev-vdW-DF2": 7.6, "RPBE": 8.6, "ωB97M-V on a cluster": 5.1}, "spread_in_decades": 3.3}, {"celsius": 600, "log10_per_second": {"r²SCAN+rVV10": 7.5, "CCSD(T) on a cluster": 6.3, "HSE06-D3(BJ)": 7.1, "rev-vdW-DF2": 8.9, "RPBE": 9.7, "ωB97M-V on a cluster": 6.9}, "spread_in_decades": 2.6}, {"celsius": 800, "log10_per_second": {"r²SCAN+rVV10": 8.6, "CCSD(T) on a cluster": 7.6, "HSE06-D3(BJ)": 8.2, "rev-vdW-DF2": 9.7, "RPBE": 10.3, "ωB97M-V on a cluster": 8.1}, "spread_in_decades": 2.1}, {"celsius": 1000, "log10_per_second": {"r²SCAN+rVV10": 9.3, "CCSD(T) on a cluster": 8.5, "HSE06-D3(BJ)": 9.0, "rev-vdW-DF2": 10.2, "RPBE": 10.8, "ωB97M-V on a cluster": 8.9}, "spread_in_decades": 1.7}]}]}, "notes": ["HSE06-D3(BJ)'s exact exchange is on VASP's coarser grid (PRECFOCK = Fast). "], "states": {"about": "All of these are r²SCAN+rVV10's, unless a key names another method. An atom's number is its place in the cell, and a bonded neighbour is any atom within about 1.3 times the sum of the covalent radii, which at a saddle can be a mere contact. Energies count from the surface before the step, with any arriving gas far away. An imaginary wavenumber is from DFT's curvature along a direction that the optimiser's model gave, so its size is roughly a lower limit. A slab's gap and edges are those of the whole thin slab at its k-points, surface states and underside included, so they aren't the material's own. Those points omit Γ, so they can overstate even the slab's gap, and serve only to compare states. Where a molecule has no bound empty level, its LUMO is a state of its box. The dipole is the whole cell's, and is positive where its positive end is on top. Bader's charges are left out where their basins were doubtful, and on a slab with covalent bonds between like atoms, where their signs can mislead. Hirshfeld's are on another scale, and are usually several times smaller. ", "in_order": [{"state": "the surface before the step", "is": "a minimum", "lengths_Å": {"Ge11–Cl159": 2.17}, "bonded_neighbours_Å": {"Ge11": "Cl159 2.17, Si27 2.40, Si23 2.40, Si12 2.46", "Cl159": "Ge11 2.17"}, "hirshfeld_charges_e": {"Ge11": 0.1, "Cl159": -0.14}, "gap_eV": {"r²SCAN+rVV10": 1.85, "HSE06-D3(BJ)": 2.29}, "band_edges_from_the_vacuum_eV": {"r²SCAN+rVV10": {"highest_filled": -6.4, "lowest_empty": -4.56}, "HSE06-D3(BJ)": {"highest_filled": -6.72, "lowest_empty": -4.42}}, "dipole_e_Å": -1.21}, {"state": "the arriving gas", "is": "a molecule of GeCl₂", "bonded_neighbours_Å": {"Ge161": "Cl162 2.18, Cl163 2.18"}, "hirshfeld_charges_e": {"Ge161": 0.36}, "homo_lumo_gap_eV": {"r²SCAN+rVV10": 3.6, "HSE06-D3(BJ)": 4.35}}, {"state": "the path's start", "is": "a minimum", "energy_eV": -0.4, "lengths_Å": {"Ge161–Ge11": 4.36, "Ge161–Cl159": 2.89, "Ge11–Cl159": 2.2}, "bonded_neighbours_Å": {"Ge11": "Cl159 2.20, Si27 2.40, Si23 2.40, Si12 2.46", "Cl159": "Ge11 2.20", "Ge161": "Cl163 2.21, Cl162 2.21"}, "hirshfeld_charges_e": {"Ge11": 0.1, "Cl159": -0.08, "Ge161": 0.25}, "gap_eV": {"r²SCAN+rVV10": 1.84, "HSE06-D3(BJ)": 2.29}, "dipole_e_Å": -1.74}, {"state": "the saddle", "is": "a saddle", "energy_eV": 0.22, "lengths_Å": {"Ge161–Ge11": 2.73, "Ge161–Cl159": 2.43, "Ge11–Cl159": 2.56}, "angles_deg": {"Cl159–Ge11–Ge161": 55, "Ge11–Cl159–Ge161": 66}, "bonded_neighbours_Å": {"Ge11": "Si27 2.40, Si23 2.41, Si12 2.49, Cl159 2.56", "Cl159": "Ge161 2.43, Ge11 2.56", "Ge161": "Cl163 2.17, Cl162 2.17, Cl159 2.43"}, "hirshfeld_charges_e": {"Ge11": 0.08, "Cl159": -0.11, "Ge161": 0.25}, "gap_eV": {"r²SCAN+rVV10": 1.57, "HSE06-D3(BJ)": 2.02}, "dipole_e_Å": -1.45}, {"state": "the path's end", "is": "a minimum", "energy_eV": -0.76, "lengths_Å": {"Ge161–Ge11": 2.45, "Ge161–Cl159": 2.16, "Ge11–Cl159": 3.59}, "bonded_neighbours_Å": {"Ge11": "Si27 2.40, Si23 2.41, Si12 2.45, Ge161 2.45", "Cl159": "Ge161 2.16", "Ge161": "Cl162 2.14, Cl163 2.14, Cl159 2.16, Ge11 2.45"}, "hirshfeld_charges_e": {"Ge11": 0.0, "Cl159": -0.11, "Ge161": 0.3}, "gap_eV": {"r²SCAN+rVV10": 1.85, "HSE06-D3(BJ)": 2.3}, "dipole_e_Å": -1.26}]}, "structures": {"about": "Positions in Å of the reacting groups and the atoms that hold them, with the vacuum along +z. The slab is periodic in its plane, so two bonded atoms may be printed a cell apart. The minima and saddles are r²SCAN+rVV10's.", "the path's start": "Ge11 8.43 7.69 14.95; Si12 10.89 7.68 14.98; Si23 7.77 5.72 13.75; Si27 7.77 9.65 13.75; Cl159 7.62 7.65 17.00; Ge161 9.12 9.05 19.03; Cl162 7.18 9.50 19.97; Cl163 9.58 7.13 20.02", "the saddle": "Ge11 8.43 7.69 14.97; Si12 10.93 7.68 14.96; Si23 7.80 5.73 13.74; Si27 7.76 9.65 13.77; Cl159 6.45 7.08 16.47; Ge161 8.33 8.03 17.68; Cl162 7.23 9.11 19.21; Cl163 9.01 6.28 18.77", "the path's end": "Ge11 8.46 7.71 15.03; Si12 10.91 7.70 14.98; Si23 7.78 5.73 13.84; Si27 7.77 9.65 13.79; Cl159 5.94 5.96 16.89; Ge161 7.53 7.37 17.27; Cl162 6.61 8.93 18.41; Cl163 8.91 6.42 18.61"}, "run_times": ["relaxations with the learned potential PET-MAD and D3(BJ) (160 atoms): 33 s on 8 vCPUs (AMD EPYC).", "search for the step's paths with the learned potential PET-MAD and D3(BJ) (163 atoms): 931 s on 16 vCPUs (AMD EPYC).", "single points of a molecule or a capped cluster in HSE06-D3(BJ), ωB97M-V, r²SCAN+rVV10, in a triple-zeta basis, in PySCF, 5 runs (3 to 17 atoms): 28 to 290 s each on 8 vCPUs (AMD EPYC, Intel Xeon).", "CCSD(T) of a molecule or a capped cluster in a triple-zeta basis, with MP2 in a quadruple-zeta one, in PySCF, 2 runs (3 to 14 atoms): 25 to 215 s each on 8 vCPUs (AMD EPYC).", "CCSD(T) of a molecule or a capped cluster in a triple-zeta basis, with MP2 in a quadruple-zeta one, in PySCF, 3 runs (17 atoms): 846 to 1,797 s each on 16 vCPUs (AMD EPYC)."]}